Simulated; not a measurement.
{"formula": "CoNi4Zn5", "space_group": "P4/mmm", "property": "electric field gradients and quadrupole couplings", "method": {"name": "r²SCAN", "program": "our DFT code", "known_error": "In our tests on 74 crystals, none a known magnet or with a U, 83 quadrupole couplings lay typically 10% from the measured ones, but small ones can be far off, and in four salts with nearly degenerate d orbitals Fe's Mössbauer splittings were mostly 1.6 to 3 times too large."}, "notes": ["The gradients are for atoms at rest. Vzz is the tensor's principal value of largest size. A coupling is the size of eQVzz/h, for the isotope's tabulated quadrupole moment Q (Stone, IAEA, INDC(NDS)-0833, 2021). A site's number counts its element's sites in the structure's order.", "The gradients are those of the magnetic state, whose order, uneven filling of the orbitals or slight distortion can give a site a gradient or an asymmetry that the structure's symmetry forbids. Where it makes a site's atoms differ, the largest is given. An NQR line leaves out the hyperfine field of that order, which would split it.", "The remaining notes are on the crystal's structure and ground state.", "r²SCAN puts the magnetic metals Cr, Fe and Co too low in energy beside many of their compounds, so one that has been made can seem unstable, most of all where that element is among its competing phases.", "r²SCAN can give a metal moments that are too large, or that the real one lacks, and can choose the wrong order."], "caution": "Some of these results are doubtful; see the notes after them.", "values": {"sites": {"Co": {"Vzz_1e21_V_per_m2": -0.71, "asymmetry": 0.0, "Vzz_axis": "along c", "isotope": "59Co", "quadrupole_coupling_size_MHz": 7.21, "highest_NQR_line_MHz": 1.55}, "Ni1": {"Vzz_1e21_V_per_m2": 2.13, "asymmetry": 0.0, "isotope": "61Ni", "quadrupole_coupling_size_MHz": 8.36, "highest_NQR_line_MHz": 4.18}, "Ni2": {"Vzz_1e21_V_per_m2": 2.11, "asymmetry": 0.0, "isotope": "61Ni", "quadrupole_coupling_size_MHz": 8.27, "highest_NQR_line_MHz": 4.13}, "Zn1": {"Vzz_1e21_V_per_m2": -1.48, "asymmetry": 0.0, "isotope": "67Zn", "quadrupole_coupling_size_MHz": 4.36, "highest_NQR_line_MHz": 1.31}, "Zn2": {"Vzz_1e21_V_per_m2": -1.83, "asymmetry": 0.0, "isotope": "67Zn", "quadrupole_coupling_size_MHz": 5.41, "highest_NQR_line_MHz": 1.62}, "Zn3": {"Vzz_1e21_V_per_m2": -1.24, "asymmetry": 0.0, "isotope": "67Zn", "quadrupole_coupling_size_MHz": 3.67, "highest_NQR_line_MHz": 1.1}}}, "structure": {"cell": {"a": 2.681, "c": 16.253}, "sites": [["Co", "1a", 0, 0, 0], ["Ni", "2g", 0, 0, 0.2033], ["Ni", "2g", 0, 0, 0.401], ["Zn", "1d", 0.5, 0.5, 0.5], ["Zn", "2h", 0.5, 0.5, 0.1051], ["Zn", "2h", 0.5, 0.5, 0.3024]], "relaxed_in": "r²SCAN", "starting_structure": "a calculated one from the Alexandria database"}, "ground_state": {"method": "r²SCAN", "program": "our DFT code", "energy_above_hull_meV_per_atom": 20, "magnetic_order": "ferromagnetic", "kind_of_order_is_decided_in_this_method": false}, "notes_on_the_results": {"notes": ["By Löwdin's projections, Co's d orbitals hold 7.94 electrons, and dxy + dx²−y² − (dxz + dyz)/2 − dz² is −0.14, with z along the axis of Vzz. These counts move charge from anions to cations, so they compare only between sites with like neighbours, and to about 0.03 electron. A positive imbalance makes Vzz more positive, but uneven p orbitals, which aren't counted, often outweigh it.", "The gradient at Ni1 and Ni2 is less sure than the known error says. In our repeats of gradients over 0.3 × 10²¹ V/m² that passed our other checks, our DFT code's and VASP's sizes differed by over a quarter at 17 of 48 sites of Ni and 12 of 44 of Ir, against 4% of all others.", "At Ni1, Ni2, Zn1, Zn2 and Zn3, a coarser mesh of k-points may change the gradient by up to a quarter, or by 0.04 × 10²¹ V/m² where it is small.", "The remaining notes are on the crystal's structure and ground state.", "The crystal's relaxation moved far from the starting structure.", "The magnetic order is undecided, since the lowest states are too close to rank with confidence."]}, "run_times": {"this_property": ["Our DFT code, r²SCAN single point with electric field gradients, 2 runs (10 atoms, spin-polarised): 2.5 min (1,734 k-points) and 3.3 min (3,456 k-points) on 16 vCPUs.", "Our DFT code, r²SCAN single point (10 atoms, 784 k-points, spin-polarised): 3.5 min on 4 vCPUs (Intel Xeon).", "Together these used 1.8 vCPU-hours."]}}